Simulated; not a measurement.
{"formula": "InAs", "space_group": "F-43m", "property": "point defect", "of": {"defect": "Sn on In's site"}, "method": {"name": "HSE06 supercell at one k-point, with the atoms relaxed from where r²SCAN+rVV10 left them after a search in PBEsol, and corrected for its size, with r²SCAN+rVV10's changes of energy in a larger supercell of 128 atoms", "program": "VASP 6.6.1, with our DFT code for the band gap and the permittivities, and pydefect 0.10.1 for the correction", "known_error": "Twenty donors' levels were 0.13 eV from measured ones on average, but the eight deeper than 0.1 eV were 0.3 off and the worst 1.2; those tests had no larger supercell and no relaxation in the hybrid."}, "notes": ["Charges from +1 to −1 were calculated, in a supercell of 54 atoms whose images lie 12.9 Å apart. There, at one mean-value k-point, away from Γ, VASP relaxed nine defect structures with PBEsol, and then, with r²SCAN+rVV10, the best at each charge that the defect held. A relaxation stops, often at its first step in the second functional, once it is predicted to gain under 4 meV more in the first or 8 meV in the second, and that gain is counted. One that runs out of steps may have up to 50 meV left. The size correction (after Kumagai and Oba) uses a static permittivity of 14.9, from our DFT code's perturbation theory with r²SCAN. That functional gives this crystal a direct gap of only 0.15 eV, so the permittivity is a rough one, from a coarse k-mesh that avoids the points of high symmetry.", "A shallow level's depth isn't the hybrid's own, since the model takes its mass and permittivity from the study in r²SCAN."], "caution": "Some of these results are doubtful; see the notes after them.", "values": {"host_band_gap_eV": 0.43, "stable_charges": [1, 0], "further_charges_may_be_stable": true, "transition_levels": [{"charges": "+1/0", "above_valence_band_eV": 0.43, "below_conduction_band_eV": 0.0, "kind": "shallow donor"}]}, "structure": {"cell": {"a": 6.082}, "sites": [["In", "4a", 0, 0, 0], ["As", "4c", 0.25, 0.25, 0.25]], "relaxed_in": "r²SCAN+rVV10", "starting_structure": "a measured one from the Crystallography Open Database"}, "ground_state": {"method": "r²SCAN+rVV10", "program": "our DFT code", "energy_above_hull_meV_per_atom": 0, "magnetic_order": "none"}, "notes_on_the_results": {"notes": ["VASP then relaxed the perfect cell and three of the defect's structures in HSE06, on the same lattice but without dispersion forces. The perfect cell's atoms hardly moved. The valence-band top is the perfect cell's highest level, moved by r²SCAN's step from its k-point to the true top, and the gap of 0.4 eV is HSE06's by our DFT code.", "With r²SCAN+rVV10, VASP also relaxed the states that are stable or nearly so in a larger supercell, of 128 atoms whose images lie 17.2 Å apart, and corrected them likewise. That changed their energies by −0.01 eV at +1. HSE06 wasn't run in that cell, and its energies at those charges are given the same changes.", "As the Fermi level rises through the gap, the defect's charge goes from +1 to 0. (+1/0) is shallow: no deeper state of its electron was found, and a hydrogen-like model with a calculated band mass of 0.046 free-electron masses binds it by under 0.01 eV. No negative state was found to be stable in the gap.", "Counting from the valence-band top, the study from r²SCAN+rVV10's energies, in the same gap, has (+1/0) shallow, under 0.01 eV from the conduction-band bottom by a hydrogen-like model.", "At a charge of +1, it has 4 As at 2.63 Å, where In had 4 As at 2.63 Å.", "The defect's own relaxation in HSE06 gained 0.00 eV at +1, 0.01 eV at 0 and 0.01 eV at −1.", "A DX centre isn't ruled out, since the search has missed that deep state of charge −1 in other such donors. With so narrow a gap in r²SCAN the bands are far from parabolic, so the band mass is rough, and so is a shallow level's depth. Only the nearest neighbours are listed, so longer bonds may be left out.", "The remaining notes are on the crystal's structure and ground state.", "In r²SCAN+rVV10, a gap as narrow as this crystal's is often half the real one, or less."]}, "run_times": {"this_property": ["Our DFT code, r²SCAN single point, 2 runs (2 atoms): 2 s (6×6×6 k-mesh) and 6 s (9×9×9 k-mesh) on 4 vCPUs (AMD EPYC 9R45).", "Our DFT code, r²SCAN single point with band energies, 4 runs (2 atoms, 7×7×7 k-mesh): from 3 s (bands at 2 k-points) to 5 s (bands at 4 k-points) on 4 vCPUs, summing to 16 s.", "Our DFT code, HSE06 single point with band energies, 2 runs (2 atoms, 7×7×7 k-mesh): 5 s (bands at 1 k-point) and 17 s (bands at 2 k-points) on 16 vCPUs (AMD EPYC).", "Our DFT code, r²SCAN DFPT permittivity and Born charges with their ground state (2 atoms, 5×5×5 k-mesh): 16 s on 4 vCPUs (Intel Xeon Platinum 8488C).", "Our DFT code, r²SCAN DFPT Γ-point phonons with their ground state (2 atoms, 5×5×5 k-mesh): 31 s on 4 vCPUs (Intel Xeon Platinum 8259CL).", "pydefect, finite-size charge corrections, 13 runs: 2 to 4 s each on 4 vCPUs, summing to 33 s.", "Its runs, timed or not, include those on the perfect crystal, and the semilocal search for the defect's structures."]}}